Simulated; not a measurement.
{"material": "amorphous SiO₂/largely crystalline HfO₂ with an oxide layer of 75% Y and 25% Ge", "family": "dipole layers between amorphous silica and largely crystalline hafnia", "design": {"dopant": "Y", "codopant": "Ge", "share": 25}, "added_cations_1e14_per_cm2": {"Ge": 1.81, "Y": 5.44}, "method": "Learned potentials made this structure. NEP89 quenched the two films, and PET-MAD relaxed them, and then, with every mass set to 25 u, melted the middle of the stack at 5000 K, held it at 3200 K for 4.5 ps, cooled it to 1400 K in 9 ps and then to 100 K, and relaxed it. r²SCAN at 500 eV (PAW, Γ point, dipole correction) then relaxed it for up to 12 steps, towards 0.12 eV/Å. Atoms tagged 0 stayed where the potentials put them, and those tagged 2 moved as one body. The undoped stacks' and crystalline oxides' values were calculated beforehand in the DFT code, with the same PAW files. A threshold shift is the vacuum step of a blank, which is the same stack with a layer of HfO₂, less this stack's.", "check_against_measurements": "This method missed its check: for six elements, differences between mean shifts were 0.32 V off, where 0.25 was allowed and predicting no change gives 0.44. That supports a large change's direction, and not its size. The other quantities are unchecked. No measured shift was compared for Ge. Measured with Y alone, in other stacks: −0.14 V for 0.1 nm of its oxide, and −0.22 V for 0.7 nm (Zheng et al., IEEE Transactions on Electron Devices, 2022).", "limits": "There is no silicon channel, gate metal or fixed charge, and the layer was put at the interface by hand. The potentials have no explicit long-range electrostatics. PET-MAD's energies favour large dipoles more than r²SCAN's do, so it probably exaggerates differences between layers. The slab's free faces can set its gap. The melt's height is fixed by an assumed volume for each oxide, which the added thickness mostly repeats.", "note": "This is one small glass. Its step scatters from glass to glass by 0.6 to 1.2 V, depending on the layer, so only the mean of many is a prediction. A state's shares are as the DFT code divides it among the atoms, and another division would give other shares.", "zero_of_the_shifts": "The blank only adds HfO₂ to HfO₂, which should shift nothing, yet its vacuum step lies 0.26 ± 0.05 V from that of the stack with no layer, for an unknown cause. So the zero of these shifts is unsure by about that much, and those from the blank were mostly more negative than the measured ones.", "threshold_shift_of_all_cells_V": {"mean": -0.322, "standard_error": 0.075, "cells": 128, "mean_from_the_stack_with_no_layer": -0.057}, "r2SCAN": {"vacuum_step_hafnia_less_silica_eV": -0.351, "slab_gap_eV": 4.097, "highest_filled_state_shares": {"Si": 0.0, "O": 0.95, "Hf": 0.05, "Y": 0.0, "Ge": 0.0}, "lowest_empty_state_shares": {"Si": 0.04, "O": 0.58, "Hf": 0.18, "Y": 0.07, "Ge": 0.13}, "threshold_shift_V": -1.566, "largest_force_left_eV_per_angstrom": 0.101, "dopants": {"Ge": {"effective_coordination_number": 4.39, "oxygen_bond_angstrom": 1.795, "share_of_its_oxygens_on_Si": 0.11, "share_of_its_oxygens_on_Hf": 0.78}, "Y": {"effective_coordination_number": 5.07, "oxygen_bond_angstrom": 2.249, "share_of_its_oxygens_on_Si": 0.32, "share_of_its_oxygens_on_Hf": 0.64}}, "Si_O_Si_bridges": 42, "oxygens_on_one_Si": 12, "O_O_bonds": 0}, "structure_from_the_learned_potentials": {"cell_angstrom": [10.5, 10.5, 29.0], "elements": "Si Si O O Si O Si O O O O O Si O O O Si O O O O Si O O Si O O O O O Si O O O O O O Si O O Si O O O Si O O O O O O Si O Si O O O Si O Si Si O Si Si Si Si Si O Si O Si O O O O Hf O Hf O O Hf O O Hf Hf Hf O Hf Hf O Hf O O O O O O O O Hf Hf O O O Hf Hf O Hf O O O O O Hf O O Hf Hf O O O Hf O O O O O Hf O O O Hf Hf O O O O Hf Hf Hf O O O O Y O Ge Ge O O Y O O O O O Y O O Y O Y O O Y", "tags": "111011001010100101001111001110011000111011100111001000000111101000000110222122221111121121111222212122212212221121122211112111211122212211212121111111111111111111111", "positions_angstrom": [[1.716, 8.68, 11.602], [9.615, 4.052, 11.347], [9.426, 7.67, 9.86], [8.092, 8.083, 7.641], [0.125, 2.524, 8.956], [6.94, 7.372, 15.03], [3.524, 4.917, 7.666], [3.116, 3.634, 6.722], [2.387, 9.027, 10.181], [4.098, 6.416, 5.174], [4.201, 3.062, 11.324], [0.769, 2.7, 5.745], [10.34, 0.589, 11.39], [2.774, 8.664, 6.144], [2.64, 6.227, 7.307], [7.565, 1.47, 9.626], [5.498, 5.743, 5.807], [0.059, 3.794, 10.005], [1.29, 6.825, 5.219], [4.812, 10.078, 5.738], [4.976, 8.738, 10.143], [4.831, 3.557, 9.897], [1.184, 7.137, 11.638], [3.98, 0.551, 10.675], [6.309, 0.128, 5.933], [5.06, 5.32, 7.313], [7.059, 6.162, 17.653], [4.073, 6.476, 11.275], [3.585, 4.472, 9.26], [6.863, 2.955, 7.376], [2.055, 2.389, 6.701], [5.141, 2.256, 9.0], [0.789, 1.471, 12.299], [10.346, 6.828, 7.56], [1.585, 2.335, 8.26], [8.13, 5.674, 8.654], [2.64, 4.618, 13.498], [7.694, 1.543, 11.245], [6.214, 1.454, 11.89], [6.619, 6.899, 5.75], [3.369, 5.379, 14.746], [10.358, 1.173, 9.826], [6.669, 6.888, 10.548], [3.594, 10.123, 8.174], [2.75, 7.057, 5.913], [8.586, 5.36, 11.183], [6.233, 4.352, 10.085], [8.722, 0.385, 11.728], [6.418, 1.572, 5.173], [9.166, 7.465, 5.319], [8.489, 2.923, 11.504], [3.431, 10.082, 6.567], [10.021, 4.987, 5.808], [7.791, 7.989, 6.033], [2.642, 0.963, 6.203], [6.151, 4.342, 5.199], [6.517, 0.387, 7.518], [5.284, 7.508, 11.179], [0.253, 9.486, 11.582], [3.766, 9.746, 9.75], [4.567, 1.497, 11.844], [9.66, 3.036, 7.729], [7.346, 5.522, 10.064], [9.029, 7.041, 8.48], [10.364, 6.546, 5.949], [6.956, 3.012, 5.743], [6.589, 1.735, 8.403], [8.534, 3.008, 5.346], [9.867, 3.431, 6.154], [4.58, 6.378, 14.287], [5.537, 7.686, 14.234], [7.341, 9.453, 5.48], [5.931, 7.457, 23.82], [8.323, 9.206, 21.813], [3.123, 0.456, 23.768], [3.192, 10.218, 14.485], [5.602, 2.207, 22.009], [9.74, 0.453, 22.299], [5.93, 0.457, 23.821], [3.074, 9.208, 21.811], [8.294, 6.301, 16.117], [9.326, 0.408, 20.165], [4.608, 9.209, 18.063], [3.268, 9.379, 19.5], [8.715, 2.53, 15.827], [7.074, 9.206, 23.398], [1.993, 2.825, 17.835], [5.219, 2.265, 19.731], [4.489, 7.457, 22.294], [9.358, 5.529, 18.058], [8.485, 9.103, 19.59], [9.512, 3.97, 20.151], [1.413, 9.062, 15.432], [5.602, 5.706, 22.008], [3.073, 2.208, 21.811], [0.681, 0.454, 23.824], [3.073, 5.71, 21.812], [1.991, 7.89, 19.121], [8.371, 3.958, 23.773], [8.054, 5.502, 19.623], [1.826, 5.704, 23.399], [5.93, 3.958, 23.822], [0.351, 9.205, 22.011], [7.766, 4.517, 15.686], [7.076, 5.706, 23.399], [1.826, 2.204, 23.399], [10.084, 9.138, 18.234], [7.075, 2.206, 23.399], [0.681, 3.955, 23.827], [3.121, 3.957, 23.767], [6.837, 1.11, 19.171], [4.375, 3.975, 20.223], [8.323, 2.208, 21.814], [0.293, 7.139, 18.485], [4.402, 7.634, 20.136], [3.123, 7.457, 23.77], [9.738, 7.454, 22.299], [4.49, 3.958, 22.295], [9.352, 0.543, 16.093], [7.249, 9.062, 18.02], [3.969, 4.281, 15.732], [0.33, 3.857, 17.886], [0.351, 5.705, 22.012], [1.742, 1.168, 15.618], [6.952, 3.756, 19.332], [9.415, 2.402, 17.945], [0.35, 2.205, 22.014], [0.451, 10.298, 16.782], [0.018, 3.804, 15.967], [9.61, 7.369, 20.095], [0.682, 7.454, 23.824], [1.827, 9.203, 23.398], [9.738, 3.954, 22.3], [7.13, 7.335, 19.956], [8.372, 7.457, 23.773], [8.372, 0.455, 23.771], [4.314, 0.526, 20.201], [5.74, 7.568, 18.511], [4.49, 0.458, 22.296], [8.469, 2.194, 19.666], [5.601, 9.208, 22.008], [10.048, 7.187, 13.964], [8.323, 5.709, 21.814], [2.182, 6.352, 15.392], [0.848, 2.894, 13.994], [6.8, 2.152, 16.307], [0.833, 7.4, 15.093], [2.94, 1.533, 17.127], [0.223, 4.462, 12.411], [4.642, 5.964, 17.974], [9.433, 7.526, 11.902], [2.558, 9.092, 12.895], [4.097, 0.629, 16.1], [2.159, 0.154, 18.098], [5.844, 8.005, 12.643], [1.343, 5.42, 18.644], [2.327, 5.252, 11.496], [10.251, 7.171, 16.481], [3.905, 1.135, 13.25], [3.236, 5.748, 19.55], [4.549, 2.234, 17.893], [6.066, 0.297, 17.121], [4.773, 8.995, 14.827], [9.301, 2.439, 14.035], [5.746, 4.166, 16.894]]}, "structure_after_r2SCAN": {"cell_angstrom": [10.5, 10.5, 29.0], "elements": "Si Si O O Si O Si O O O O O Si O O O Si O O O O Si O O Si O O O O O Si O O O O O O Si O O Si O O O Si O O O O O O Si O Si O O O Si O Si Si O Si Si Si Si Si O Si O Si O O O O Hf O Hf O O Hf O O Hf Hf Hf O Hf Hf O Hf O O O O O O O O Hf Hf O O O Hf Hf O Hf O O O O O Hf O O Hf Hf O O O Hf O O O O O Hf O O O Hf Hf O O O O Hf Hf Hf O O O O Y O Ge Ge O O Y O O O O O Y O O Y O Y O O Y", "tags": "111011001010100101001111001110011000111011100111001000000111101000000110222122221111121121111222212122212212221121122211112111211122212211212121111111111111111111111", "positions_angstrom": [[1.695, 8.76, 11.619], [9.599, 4.098, 11.315], [9.422, 7.678, 9.856], [8.092, 8.083, 7.641], [0.13, 2.545, 8.964], [6.882, 7.653, 14.967], [3.524, 4.917, 7.666], [3.116, 3.634, 6.722], [2.367, 9.083, 10.19], [4.098, 6.416, 5.174], [4.196, 3.097, 11.303], [0.769, 2.7, 5.745], [10.311, 0.652, 11.433], [2.774, 8.664, 6.144], [2.64, 6.227, 7.307], [7.548, 1.458, 9.631], [5.498, 5.743, 5.807], [0.062, 3.83, 9.988], [1.29, 6.825, 5.219], [4.812, 10.078, 5.738], [4.962, 8.742, 10.081], [4.824, 3.577, 9.879], [1.174, 7.214, 11.668], [4.006, 0.569, 10.671], [6.309, 0.128, 5.933], [5.06, 5.32, 7.313], [6.886, 6.601, 17.625], [4.057, 6.506, 11.257], [3.574, 4.482, 9.248], [6.863, 2.955, 7.376], [2.055, 2.389, 6.701], [5.139, 2.272, 8.986], [0.694, 1.57, 12.371], [10.346, 6.828, 7.56], [1.585, 2.335, 8.26], [8.13, 5.674, 8.654], [2.576, 4.799, 13.542], [7.677, 1.579, 11.249], [6.203, 1.507, 11.903], [6.619, 6.899, 5.75], [3.274, 5.597, 14.782], [10.36, 1.214, 9.858], [6.648, 6.913, 10.576], [3.594, 10.123, 8.174], [2.75, 7.057, 5.913], [8.559, 5.392, 11.168], [6.217, 4.381, 10.065], [8.695, 0.432, 11.756], [6.418, 1.572, 5.173], [9.166, 7.465, 5.319], [8.484, 2.96, 11.436], [3.431, 10.082, 6.567], [10.021, 4.987, 5.808], [7.791, 7.989, 6.033], [2.642, 0.963, 6.203], [6.151, 4.342, 5.199], [6.517, 0.387, 7.518], [5.252, 7.554, 11.166], [0.233, 9.554, 11.594], [3.758, 9.769, 9.75], [4.559, 1.546, 11.832], [9.66, 3.036, 7.729], [7.322, 5.557, 10.062], [9.029, 7.041, 8.48], [10.364, 6.546, 5.949], [6.956, 3.012, 5.743], [6.589, 1.735, 8.403], [8.534, 3.008, 5.346], [9.867, 3.431, 6.154], [4.549, 6.532, 14.344], [5.448, 7.883, 14.218], [7.341, 9.453, 5.48], [5.642, 7.888, 23.834], [8.035, 9.637, 21.827], [2.835, 0.888, 23.782], [3.094, 10.39, 14.484], [5.313, 2.638, 22.023], [9.452, 0.884, 22.312], [5.642, 0.888, 23.834], [2.785, 9.639, 21.825], [8.194, 6.639, 16.141], [9.081, 0.844, 20.156], [4.407, 9.615, 18.09], [3.058, 9.768, 19.518], [8.527, 2.904, 15.824], [6.786, 9.637, 23.412], [1.741, 3.096, 17.756], [4.946, 2.669, 19.741], [4.2, 7.888, 22.307], [9.165, 5.926, 18.06], [8.279, 9.519, 19.594], [9.219, 4.41, 20.191], [1.292, 9.342, 15.363], [5.313, 6.137, 22.022], [2.784, 2.639, 21.825], [0.393, 0.885, 23.838], [2.784, 6.141, 21.825], [1.78, 8.266, 19.152], [8.083, 4.389, 23.786], [7.826, 5.924, 19.628], [1.538, 6.135, 23.412], [5.642, 4.389, 23.836], [0.063, 9.636, 22.024], [7.612, 4.875, 15.718], [6.787, 6.137, 23.412], [1.538, 2.636, 23.412], [9.883, 9.497, 18.244], [6.787, 2.637, 23.413], [0.392, 4.386, 23.84], [2.833, 4.388, 23.78], [6.585, 1.551, 19.204], [4.112, 4.38, 20.225], [8.034, 2.639, 21.828], [0.09, 7.51, 18.536], [4.184, 8.054, 20.142], [2.834, 7.888, 23.783], [9.45, 7.886, 22.312], [4.201, 4.389, 22.308], [9.266, 0.96, 16.173], [7.059, 9.494, 18.029], [3.791, 4.527, 15.838], [0.167, 4.231, 17.82], [0.062, 6.136, 22.026], [1.6, 1.44, 15.566], [6.691, 4.2, 19.288], [9.139, 2.914, 17.946], [0.062, 2.636, 22.027], [0.314, 10.569, 16.762], [-0.144, 4.196, 15.908], [9.372, 7.763, 20.115], [0.394, 7.886, 23.837], [1.539, 9.634, 23.411], [9.45, 4.385, 22.313], [6.901, 7.759, 19.96], [8.083, 7.888, 23.787], [8.084, 0.886, 23.785], [4.039, 0.942, 20.217], [5.535, 7.981, 18.508], [4.202, 0.889, 22.309], [8.221, 2.63, 19.679], [5.313, 9.639, 22.022], [9.964, 7.35, 13.989], [8.034, 6.14, 21.827], [2.118, 6.639, 15.358], [0.706, 3.08, 14.038], [6.623, 2.528, 16.312], [0.75, 7.658, 15.095], [2.762, 1.842, 17.064], [0.189, 4.571, 12.37], [4.464, 6.363, 17.995], [9.432, 7.531, 11.909], [2.535, 9.198, 12.896], [3.942, 0.902, 16.066], [1.973, 0.474, 18.056], [5.725, 8.141, 12.614], [1.157, 5.784, 18.614], [2.304, 5.326, 11.519], [10.172, 7.543, 16.496], [3.858, 1.242, 13.223], [3.028, 6.165, 19.558], [4.317, 2.544, 17.886], [5.866, 0.709, 17.173], [4.651, 9.169, 14.819], [9.14, 2.724, 14.034], [5.617, 4.572, 16.944]]}, "run_times": ["melt and quench of 2 cells with the learned potential PET-MAD, 64 runs (165 atoms): 2,286 to 6,324 s each on 4 vCPUs (AMD EPYC, Intel Xeon).", "r²SCAN relaxation, 128 runs (165 atoms): 93 to 1,275 s each on 16 vCPUs (AMD EPYC, Intel Xeon).", "HSE06 single point, 4 runs (165 atoms): 415 to 929 s each on 16 vCPUs (AMD EPYC, Intel Xeon)."]}